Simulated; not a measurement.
{"formula": "AlAs", "space_group": "F-43m", "property": "the optical frequencies, with the atoms that move in each", "method": {"name": "lattice dynamics at Γ, starting from the crystal as relaxed in vdW-DF3-opt2", "program": "VASP 6.6.1", "run_in": "vdW-DF3-opt2", "as_run": ["VASP calculated the vibrations at Γ from displacements in vdW-DF3-opt2, for the relaxed crystal."], "in_general": "The harmonic frequencies at the zone centre of the primitive cell are calculated in the ground state's own method and magnetic order, for a metal or an insulator. They leave out the longitudinal shift, anharmonicity and the rest of the zone, so they can't show that a crystal is stable. Against 15 or more crystals' measurements, r²SCAN's and HSE06's highest frequency was typically 2 or 3% off, more if soft. Our DFT code gives the force constants, or VASP the forces on displaced atoms, from which our own scripts take them. The scripts impose the crystal's symmetry and the acoustic sum rule, and find the modes."}, "notes": ["VASP calculated the vibrations at Γ from displacements in vdW-DF3-opt2, for the relaxed crystal."], "structure": {"cell": {"a": 5.696}, "sites": [["Al", "4a", 0, 0, 0], ["As", "4c", 0.25, 0.25, 0.25]], "relaxed_in": "vdW-DF3-opt2", "starting_structure": "a measured one from the Crystallography Open Database"}, "values": {"lowest_optical_vibration_at_Γ_in_cm⁻¹": 350, "highest_vibration_at_Γ_without_the_longitudinal_shift_in_cm⁻¹": 350}, "notes_on_the_results": {"notes": ["Optical vibrations at Γ in cm⁻¹: 350 (×3). Its kinetic energy is 74% Al and 26% As. In a polar crystal these are the transverse frequencies.", "Each element's frequency in cm⁻¹, if one of its atoms moved in every primitive cell, all in step, with the other atoms held, as a root mean square over sites and directions: Al 300 and As 180. The root mean square of all the frequencies at Γ, with the three acoustic ones as zero, is 247 cm⁻¹."]}, "run_times": {"this_calculation": ["VASP, vdW-DF3-opt2 forces in one displaced cell for Γ phonons, 2 runs (2 atoms, 7×7×7 k-mesh): 20 to 26 s each on 16 vCPUs (AMD EPYC)."]}}